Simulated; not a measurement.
{"formula": "In2Se3", "space_group": "P6_1", "property": "band gap under pressure", "method": {"name": "r²SCAN+rVV10, from cells of slightly less and more volume with the shape and atoms relaxed, at 0 K", "program": "dft", "known_error": "In our tests of r²SCAN on nine mostly stiff crystals without moments, the gap's dE/d ln V was on average 1.0 eV from the measured one and its dE/dP 7 meV per GPa, though a soft crystal's error per GPa can be many times that."}, "notes": ["The remaining notes are on the crystal's structure and ground state.", "The gap in r²SCAN+rVV10 is typically 20 to 30% too narrow, by our tests."], "caution": "Some of these results are doubtful; see the notes after them.", "values": {"gap_slope_with_pressure_meV_per_GPa": -12.4, "gap_slope_with_log_volume_eV": 0.34, "least_direct_gap_slope_with_log_volume_eV": 0.34, "hydrostatic_bulk_modulus_GPa": 27.7}, "structure": {"cell": {"a": 7.189, "c": 19.353}, "sites": [["In", "6a", 0.0091, 0.3099, 0], ["In", "6a", 0.0175, 0.6713, 0.139], ["Se", "6a", 0.0317, 0.6651, 0.3516], ["Se", "6a", 0.0415, 0.6937, 0.003], ["Se", "6a", 0.0755, 0.3454, 0.1461]], "relaxed_in": "r²SCAN+rVV10", "starting_structure": "a measured one from the Crystallography Open Database"}, "measured": ["The measured bulk modulus is 28.2 GPa, at room temperature, by x-ray diffraction under pressure, on a powder (Rasmussen, thesis, 2016).", "Crystals usually soften as they warm, so a modulus that is measured at room temperature tends to lie below the true one at 0 K."], "ground_state": {"method": "r²SCAN+rVV10", "program": "dft", "energy_above_hull_meV_per_atom": 0, "band_gap_eV": 1.5, "magnetic_order": "none"}, "notes_on_the_results": {"notes": ["With 2% less and more volume (steps of 0.02 in ln V), and the shape and atoms relaxed, the pressure changes by +0.59 and −0.52 GPa, which is a bulk modulus of 27.7 GPa. Each 1% of volume changes a by 0.28% and c by 0.44%.", "The r²SCAN+rVV10 gap changes by −8 meV when squeezed and by +5 meV when stretched, so dE/d ln V is 0.34 eV and dE/dP is −12.4 meV per GPa.", "The gap stays direct, so the least direct gap has nearly the same slope.", "A slope of under 1 eV in the volume is within the method's error, so even its sign is unsure."]}, "run_times": {"this_property": ["r²SCAN+rVV10 relaxation in a fixed cell, 7 runs (30 atoms, 54 k-points): from 84 s (3 steps) to 4.6 min (5 steps) on 16 vCPUs, summing to 16 min.", "r²SCAN+rVV10 single point with band energies, 3 runs (30 atoms, 32 k-points, bands at 14 k-points): 33 to 53 s each on 16 vCPUs (AMD EPYC), summing to 2.1 min.", "Together these used 4.7 vCPU-hours."]}}